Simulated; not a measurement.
{"formula": "Sr2CuF6", "space_group": "Pba2", "property": "magnetic ground state among collinear orders", "method": {"name": "r²SCAN+U (U = 3 eV on Cu)", "program": "dft", "known_error": "It can choose the wrong order, or give one to a crystal that really has none, and on three antiferromagnets of divalent Cu in our tests, r²SCAN with a U made the strongest coupling 1.3 to 1.9 times the measured one. Its competing phases and elements may have used any of our builds. Put on one zero, their energies agreed within 0.13 meV per atom in nine of ten, but about one magnetic run in fifty ended in another state."}, "notes": ["The moments are spins alone, and a site's is that within a sphere whose radius is about 0.4 of its atom's shortest bond.", "A label such as Cu1 counts that element's sites, in the structure's order.", "In our tests on five chlorides and bromides, the gap in r²SCAN with a U was up to 1.5 eV too narrow. We have tested no fluoride, whose gap may be several eV too narrow.", "With a U, an order of the d orbitals can distort a crystal far more than it really does."], "caution": "Some of these results are doubtful; see the notes after them.", "structure": {"cell": {"a": 5.657, "b": 5.795, "c": 16.432}, "sites": [["Sr", "2a", 0, 0, 0], ["Sr", "2a", 0, 0, 0.3229], ["Sr", "2b", 0, 0.5, 0.4991], ["Sr", "2b", 0, 0.5, 0.8238], ["Cu", "2a", 0, 0, 0.6615], ["Cu", "2b", 0, 0.5, 0.1615], ["F", "4c", 0.155, 0.187, 0.5818], ["F", "4c", 0.1555, 0.8134, 0.7411], ["F", "4c", 0.1664, 0.3314, 0.2418], ["F", "4c", 0.1668, 0.3318, 0.0811], ["F", "4c", 0.2428, 0.7486, 0.411], ["F", "4c", 0.249, 0.2444, 0.9118]], "relaxed_in": "r²SCAN+U (U = 3 eV on Cu)", "starting_structure": "a calculated one from the Alexandria database"}, "values": {"magnetic_order": "ferromagnetic", "kind_of_order_is_decided_in_this_method": false, "net_moment_μB_per_formula_unit": 1.0, "magnetisation_T": 0.087, "site_moments_μB": {"Cu1": 0.82, "Cu2": 0.79, "F4": 0.05, "F3": 0.05, "F2": 0.04, "F1": 0.04}, "list_of_orders": [{"order": "spins opposed in none of the Cu1–Cu1 pairs at 4.05 Å, none of the Cu2–Cu2 pairs at 4.05 Å, none of the Cu1–Cu1 pairs at 5.66 Å and all of the Cu1–Cu2 pairs at 8.69 Å", "energy_meV_per_magnetic_atom": 0.0}, {"order": "spins opposed in none of the Cu1–Cu1 pairs at 4.05 Å, none of the Cu2–Cu2 pairs at 4.05 Å, none of the Cu1–Cu1 pairs at 5.66 Å and half of the Cu1–Cu2 pairs at 8.69 Å", "energy_meV_per_magnetic_atom": 0.0}, {"order": "parallel spins", "energy_meV_per_magnetic_atom": 0}, {"order": "spins opposed in all of the Cu1–Cu1 pairs at 4.05 Å, none of the Cu2–Cu2 pairs at 4.05 Å, none of the Cu1–Cu1 pairs at 5.66 Å and half of the Cu1–Cu2 pairs at 8.69 Å", "energy_meV_per_magnetic_atom": 0.2}]}, "ground_state": {"method": "r²SCAN+U", "program": "dft", "energy_above_hull_meV_per_atom": 36}, "notes_on_the_results": {"notes": ["By their coarse meshes of k-points, the list's energies can be several meV off.", "The lowest orders that were compared lie within 1 meV per magnetic atom of each other, so in this method the crystal would order only below about 10 K, if at all, unless other pairs of spins couple more strongly.", "The crystal's relaxation began in space group P-4b2 with 36 atoms in the primitive cell, and didn't keep that symmetry.", "Another structure of this formula, a measured one (COD 1534087) in space group Cmce, lies 34 meV per atom below the crystal.", "The magnetic order is undecided, since the lowest states are too close to rank with confidence. One of them has opposed spins and no net moment, and the values are for another.", "This is the lowest state found from 17 collinear starts. The list's distances and energies, per Cu, are from rougher runs with fewer k-points, on the structure relaxed from parallel spins. With the full k-points, and relaxed only where that promised a gain, the best other state lies within 0.1 meV per Cu of it. In the rougher runs, an opposed order at +0.2 meV per Cu has a gap in r²SCAN+U that is 0.06 eV wider than parallel spins'. The list leaves out further states, from 0.0 up.", "The electrons with a U may settle in several states, and this is the lowest that a search found in this cell. The orbitals with a U have less symmetry than the starting structure, and the atoms were free to follow. A run that starts from free atoms' orbitals, with high parallel spins, ends instead in a metal. That lies 36 meV per atom above the lowest state that a search of the orbitals finds, with both on a starting guess that a learned potential had relaxed and DFT hadn't."]}}